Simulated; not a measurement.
{"formula": "Rb2NbCl4F2", "space_group": "C2/m", "property": "orbital make-up of the electronic states", "method": {"name": "r²SCAN+rVV10, with Löwdin's projections of the states", "program": "our DFT code", "known_error": "In our tests on 61 crystals, our DFT code and VASP agreed within 0.05 eV on a centre and 1 point on a share nine times in ten, but another choice of orbitals often changes a share by 10 to 60% of itself, and typically moves a centre by 0.1 eV, or by 0.3 for an early metal's d and 0.7 for a metal's p."}, "notes": ["Our DFT code projects the states on free atoms' orbitals, made orthogonal by Löwdin's method, and our own script averages over energy, so counts and shares are approximate.", "A shell's centre is the mean energy of the middle 80% of its filled states, over all its element's atoms, and its marks are the means around their 10% and 90% points. Its count includes its share of the bonds, so a formally empty shell has one too.", "What a shell has below the lowest energy that is counted, as in the 2s bands of N, O and F, is left out, so its count can be short.", "Energies are from the valence-band top, and states are counted down to −12 eV, or −17 for Rb 4p. A shell may have gaps between its marks, so its centre is a mean and needn't be a level. Weight in a distant band can pull a mark far out, and the centre too.", "The shares of the highest filled and the lowest empty state are means over any states that are degenerate with them. Those within 0.3 eV can differ, since a flatter band nearby can outweigh that state.", "The rest of the states lies in shells that aren't named, such as most elements' outer s, or in no orbital, as between the atoms. Most metals' empty p shells aren't projected on, so their neighbours' counts and shares take in part of that weight.", "These states are calculated without spin–orbit coupling, which would split Rb 4p.", "The remaining notes are on the crystal's structure and ground state.", "Without a U, the gap in r²SCAN+rVV10 of a compound with moments on an open d shell can be several times too narrow.", "r²SCAN+rVV10 can choose the wrong magnetic order, or give one to a crystal that really has none."], "values": {"filled_shells": {"Rb 4p": {"electrons_per_atom": 6.0, "centre_eV": -10.67, "lower_mark_eV": -10.8, "upper_mark_eV": -10.6}, "Nb 4d": {"electrons_per_atom": 2.9, "centre_eV": -4.31, "lower_mark_eV": -6.9, "upper_mark_eV": 0.0}, "Cl 3p": {"electrons_per_atom": 5.5, "centre_eV": -3.55, "lower_mark_eV": -4.9, "upper_mark_eV": -2.7}, "F 2p": {"electrons_per_atom": 5.5, "centre_eV": -6.02, "lower_mark_eV": -7.3, "upper_mark_eV": -5.0}}, "shares_within_0.3_eV_of_the_valence_band_top_percent": {"Nb 4d": 69, "Cl 3p": 26, "the rest": 4}, "shares_within_0.3_eV_of_the_conduction_band_bottom_percent": {"Nb 4d": 75, "F 2p": 13, "Cl 3p": 8, "the rest": 4}, "shares_of_the_highest_filled_state_percent": {"Nb 4d": 68, "Cl 3p": 28, "the rest": 3}, "shares_of_the_lowest_empty_state_percent": {"Nb 4d": 74, "F 2p": 13, "Cl 3p": 7, "the rest": 6}}, "structure": {"cell": {"a": 8.945, "b": 10.079, "c": 6.751, "beta": 131.69}, "sites": [["Rb", "4g", 0, 0.2819, 0], ["Nb", "2c", 0, 0, 0.5], ["Cl", "4h", 0, 0.2439, 0.5], ["Cl", "4i", 0.1932, 0, 0.9791], ["F", "4i", 0.2502, 0, 0.5831]], "relaxed_in": "r²SCAN+rVV10", "starting_structure": "a calculated one, made by putting other elements into a structure from the Materials Project or the Crystallography Open Database and relaxing it with the learned potential PET-OMat"}, "ground_state": {"method": "r²SCAN+rVV10", "program": "our DFT code", "energy_above_hull_meV_per_atom": 0, "magnetic_order": "antiferromagnetic"}, "notes_on_the_results": {"notes": ["The highest energy at which Rb 4p holds most of the states is −10.58 eV, and the next band begins 3.10 eV above that."]}, "run_times": {"this_property": ["Our DFT code, r²SCAN+rVV10 single point with density of states (18 atoms, 48 k-points, 486-point k-mesh for the density of states, spin-polarised): 63 s on 16 vCPUs (Intel Xeon)."]}}